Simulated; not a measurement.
{"formula": "C12H16CaK2N12O16", "space_group": "C2/m", "property": "point defect", "of": {"defect": "Ca vacancy"}, "method": {"name": "r²SCAN+rVV10 supercell at one k-point, searched from several starting structures in PBEsol, corrected for its size, and set against HSE06's band edges", "program": "VASP 6.6.1, with our DFT code for the band edges and the permittivity, and pydefect 0.10.1 for the correction"}, "notes": ["Charges from +4 to −2 were calculated, in a supercell of 118 atoms whose images lie 10.5 Å apart. There, at one mean-value k-point, away from Γ, VASP relaxed 36 defect structures with PBEsol, and then, with r²SCAN+rVV10, the best at each charge that the defect held. A relaxation stops, often at its first step in the second functional, once it is predicted to gain under 4 meV more in the first or 8 meV in the second, and that gain is counted. One that runs out of steps may have up to 50 meV left. The size correction (after Kumagai and Oba) uses a static permittivity of 4.0 to 9.0 by axis.", "The remaining notes are on the crystal's structure and ground state.", "The gap in r²SCAN+rVV10 is typically 20 to 30% too narrow, by our tests."], "caution": "Some of these results are doubtful; see the notes after them.", "structure": {"cell": {"a": 10.487, "b": 16.267, "c": 6.841, "beta": 97.97}, "sites": [["K", "4i", 0.3602, 0, 0.2213], ["Ca", "2a", 0, 0, 0], ["C", "4g", 0, 0.3208, 0], ["C", "4h", 0, 0.3141, 0.5], ["C", "8j", 0.1024, 0.1832, 0.5909], ["C", "8j", 0.1032, 0.1901, 0.0906], ["O", "4g", 0, 0.3962, 0], ["O", "4h", 0, 0.3894, 0.5], ["O", "4i", 0.1058, 0, 0.3318], ["O", "4i", 0.1923, 0, 0.8579], ["O", "8j", 0.1997, 0.1476, 0.676], ["O", "8j", 0.1999, 0.1538, 0.1748], ["N", "4g", 0, 0.1489, 0], ["N", "4h", 0, 0.1414, 0.5], ["N", "8j", 0.1009, 0.2681, 0.59], ["N", "8j", 0.1005, 0.2751, 0.0911], ["H", "8j", 0.0753, 0.0482, 0.398], ["H", "8j", 0.1787, 0.2986, 0.6681], ["H", "8j", 0.1776, 0.306, 0.1687], ["H", "8j", 0.2018, 0.0487, 0.7766]], "relaxed_in": "r²SCAN+rVV10", "starting_structure": "a measured one from the Crystallography Open Database"}, "values": {"stable_charges": null, "transition_levels": null, "formation_energy_with_fermi_level_at_valence_band_top_eV": null, "formation_energy_with_fermi_level_in_mid_gap_eV": null}, "ground_state": {"method": "r²SCAN+rVV10", "program": "our DFT code", "energy_above_hull_meV_per_atom": 6, "magnetic_order": "none"}, "notes_on_the_results": {"notes": ["The band edges are HSE06's, by our DFT code, 6.2 eV apart. Aligned by the mean electrostatic potential, HSE06's valence-band top lies 0.70 eV below r²SCAN+rVV10's, and its conduction-band bottom 0.47 eV above r²SCAN+rVV10's, whose gap is 5.03 eV with the supercell's settings. Unless it is said below, a deep level stays put while those edges move, so its depth changes by that edge's shift.", "The defect's levels aren't settled, since at a charge of 0 a run didn't finish or didn't settle.", "The study goes on without counting those runs of the defect, so none of the numbers below is settled. As the Fermi level rises through the gap, the defect's charge goes from +4 to 0, then −2. (+4/0) lies 0.95 eV above the valence-band top and 5.25 eV below the conduction-band bottom. It takes more than one electron at once (negative U), and there the charge +3 lies 0.03 eV higher, +2 lies 0.02 eV higher and +1 lies 0.27 eV higher. (0/−2) lies 2.46 eV above the valence-band top and 3.74 eV below the conduction-band bottom. It takes more than one electron at once (negative U), and there the charge −1 lies 0.76 eV higher.", "At a charge of −2, its 4 nearest O (at first 2.36 to 2.38 Å away) move about 0.7 Å outwards, its 2 nearest N (at first 2.42 Å away) move about 0.05 Å inwards, and its 4 nearest H (at first 2.84 Å away) move about 0.1 Å inwards. At a charge of 0, one O atom nearby moves 2.0 Å, and then has 1 H at 1.00 Å. At a charge of +4, one N atom nearby moves 3.5 Å, into the empty site, and then has 2 O at 1.21 Å and 1 N at 1.47 Å.", "Formation energy, not settled: 3.26 eV with the Fermi level in mid-gap (0.74 eV at the valence-band top and −2.94 eV at the conduction-band bottom), with a chemical potential, counted from the element at 0 K, of −5.66 eV for Ca, in equilibrium with elemental C, solid CaCO₃ from the Materials Project, solid C₃H₃O₃N₃ from the Materials Project, solid NH₄CH₂O₂N from the Materials Project, solid KC₃H₂O₃N₃·H₂O and solid K₂C₃O₃N₃H. By these energies the crystal can't form from H₂, N₂ and O₂ at 1000 K and 1 bar (−0.71 eV for H, −1.03 eV for N and −1.10 eV for O), so, of the growths that its competing phases allow, the one that needs the least of those gases is taken, whether or not it is the best. Where the energy is below zero, the defect would form until it had moved the Fermi level. These energies put the crystal 4 meV per atom above its competing phases of other formulas, which is within the functional's error, so it is taken as level with them, which narrows the chemical potentials' range or fixes them.", "At a charge of +4 the defect can capture an electron from the conduction-band bottom, which frees 5.22 eV. Its luminescence isn't settled, since the run at a charge of +3 with the atoms held didn't finish. This capture is at the level (+4/+3), 0.98 eV above the valence-band top and 5.22 eV below the conduction-band bottom. That isn't among the levels above, since the state at a charge of +3 misses being stable by 0.03 eV where it comes nearest. In that state, with one unpaired electron and 93% of the atoms' spin on one N and two O, one N atom nearby moves 3.4 Å, into the empty site, and then has 2 O at 1.28 to 1.32 Å and 1 N at 1.44 Å.", "At a charge of +4, +3, +2 and 0 at least one starting structure didn't settle, or rearranged the whole cell, and is left out. At a charge of 0 or above, the vacancy's holes can bond the anions around it in many ways. So further starting structures brought those anions together, or moved one towards the empty site. The most promising new structures, if any, were also relaxed in r²SCAN+rVV10, and count where it finds them clearly lower. A still lower one isn't ruled out. Not every starting structure settled in the search for a distortion that traps a hole at a charge of −2, so a lower state at a charge of −1 may have been missed.", "These further numbers aren't settled. At a charge of −1 the search for a trapped hole found one that is bound by 2.76 eV, but without the hole that structure relaxes in PBEsol to 0.15 eV below the counted one at −2. The distortion that traps the hole costs 2.74 eV, so that its light would peak at 0.70 eV.", "At a charge of +4 it has in effect become N on Ca's site beside a vacancy of N. No barrier to that change was calculated, so a plain vacancy may persist, with other levels. Only the nearest neighbours are listed, so longer bonds may be left out."], "on_the_method": {"known_error": "This sort of defect wasn't checked systematically, but donors' levels deeper than 0.1 eV were 0.4 eV from measured ones on average, and anion vacancies' 0.6 eV; formation energies were 0.5 eV off for Schottky and Frenkel pairs, nearly all in halides, and a like calculation of neutral oxygen vacancies was 0.8 eV off."}}, "run_times": {"this_property": ["Our DFT code, r²SCAN single point, 2 runs (59 atoms): 14 s (24 k-points) and 21 s (80 k-points) on 16 vCPUs (AMD EPYC).", "Our DFT code, r²SCAN single point with band energies, 3 runs (59 atoms): from 17 s (24 k-points, bands at 32 k-points) to 23 s (36 k-points, bands at 4 k-points) on 16 vCPUs, summing to 62 s.", "Our DFT code, HSE06 single point with band energies (59 atoms, 12 k-points, bands at 3 k-points): 5.1 min on 16 vCPUs (Intel Xeon).", "Our DFT code, r²SCAN DFPT Γ-point phonons, permittivity and Born charges with their ground state (59 atoms, 24 k-points, further k-points of its own for the field's response): 4.2 min on 16 vCPUs (Intel Xeon).", "pydefect, finite-size charge corrections, 42 runs: 1 to 5 s each on 4 vCPUs, summing to 1.9 min.", "Its runs, timed or not, include those on the perfect crystal, and any on an element, but not those behind its hull of competing phases."]}}